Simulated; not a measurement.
{"material": "AlN with Y on 8.33% of the cation sites, with the dopants in quasi-random arrangement 3, stress-free", "series": ["AlN with 4 Y on cation sites, in a cell of 48 formula units, stress-free: the dopants' arrangement changes", "AlN with 4 X on cation sites, in a cell of 48 formula units, with the dopants in quasi-random arrangement 3, stress-free: the element X changes", "AlN with n Y on cation sites, in a cell of 48 formula units, with the dopants in quasi-random arrangement 3, stress-free: the number n changes"], "method": "Plane-wave PAW DFT in our DFT code, with static nuclei, in a neutral periodic cell of 48 formula units, Al44Y4N48. Structures were searched with the learned potential PET-MAD, which also proposed the steps, and relaxed on r²SCAN+rVV10's forces at the k-point (¼, ¼, ¼). Values in r²SCAN, PBEsol and LDA are each relaxed again in that functional, on its own lattice, and HSE06's are single points on the r²SCAN+rVV10 structures. Energies, gaps and charges are taken on four k-points that include Γ, after a search for lower electronic states, which also tries spin in the main method, and in the others if the gap is narrow. A gap is between the last filled and the first empty level there, a defect's included. The smooth cutoff is centred at 570 eV, or 510 eV in HSE06. The cell's size and c/a are free, and it keeps its hexagonal shape. The cations are in one fixed quasi-random arrangement. Coordinations are Hoppe's effective ones, with their weighted bond lengths. The dopants' and vacancies' sites aren't searched again in the reversed state, so it can differ in energy. Uniform reversal is a climbing elastic band on which the columns of atoms along c are held in step. The atoms are otherwise free. A barrier is its top over the starting state. That top wasn't tested for a second unstable direction, so a lower way may lie beside it. The polarisation is half the charge that a reversal moves along c, by Berry phases. Those phases, and the images' and the reversed state's energies, are at (¼, ¼, ¼). The steepest slope is the field along c at which the band's own path would run downhill throughout. Nothing is relaxed in a field, so it only estimates the intrinsic coercive field. Real films switch by nuclei and moving walls, at lower fields. The free path holds no atoms, and its barrier depends on the cell's size. It was searched with PET-MAD, on which its way between the saddles rests. The other methods have only the saddle that is highest in the main one.", "known_errors": ["The checks against measurements give mean differences, for r²SCAN+rVV10 unless another method is named. Our marks were set beforehand. A value's is in brackets, and changes between compositions or stresses have to be within 50% of their size, with 80% going the right way.", "The polarisation, against the remanent one of AlScN, AlBN, AlYN, AlGdN, GaScN and ZnMgO films: 7% off on 15 values (mark 10%); the changes are 37% off; 6 of 6 go the right way. This met our marks.", "The steepest slope of a uniform reversal's energy against its polarisation, in stress-free cells, against alloy films' coercive fields: 4.0 times as large on 9 values (mark 50%). This missed our marks. In clamped AlScN it's 6 times. Films switch by nuclei and moving walls.", "That slope's relative changes, against those of coercive fields: the changes are 39% off; 12 of 14 go the right way. This met our marks.", "Barriers have no measured values. Other dopants weren't checked, nor the effects of vacancies.", "VASP's r²SCAN+rVV10 differs by 1% on 6 barriers (of 228 meV per formula unit on average).", "In undoped crystals, on 24 barriers (of 409 meV per formula unit on average), the differences from the RPA are 3% for r²SCAN+rVV10, 4% for r²SCAN, 8% for PBEsol, 4% for LDA and 2% for HSE06.", "The free path is searched twice, the second time harder, and the lower sound one is kept. ", "Our DFT code warns that the Berry phases' mesh is coarse, but 2×2×4 k-points changed 7 polarisations by 0.2% at most.", "Another quasi-random arrangement of the dopants changed 12 uniform barriers by 4% on average, and 19 meV per formula unit at most."], "starting_state": {"r²SCAN+rVV10": {"a_A": 3.163, "c_A": 5.031, "c_over_a": 1.591, "mean_u": 0.3835, "least_and_most_buckling_of_a_column_A": [0.43, 0.65], "volume_per_cation_site_A3": 21.79, "by_element": {"Al": {"coordination": 4.0, "bond_A": 1.9, "bader_charge_e": 2.5}, "Y": {"coordination": 4.0, "bond_A": 2.181, "bader_charge_e": 1.96}, "N": {"coordination": 3.8, "bond_A": 1.907, "bader_charge_e": -2.45}}}, "gap_eV": {"r²SCAN+rVV10": 4.29, "HSE06": 5.07}}, "uniform_reversal": {"by the layered hexagonal structure": {"motion": "Each buckled layer flattens, and buckles the other way.", "barrier_meV_per_formula_unit": {"r²SCAN+rVV10": 219.9, "r²SCAN": 229.0, "PBEsol": 181.1, "LDA": 180.6, "HSE06": 215.1}, "polarisation_uC_per_cm2": {"r²SCAN+rVV10": 128.0, "r²SCAN": 127.8, "PBEsol": 126.8, "LDA": 128.8}, "steepest_slope_as_a_field_there_and_back_MV_per_cm": {"r²SCAN+rVV10": [28.3, 29.3], "r²SCAN": [29.1, 29.9], "PBEsol": [24.0, 24.9], "LDA": [24.6, 25.4]}, "reversed_state's_energy_meV_per_formula_unit": {"r²SCAN+rVV10": -2.4, "r²SCAN": -2.3, "PBEsol": -2.1, "LDA": -2.2}, "r²SCAN+rVV10": {"anions'_mean_travel_against_the_cations_A": 1.171, "effective_charge_of_an_anion_over_that_travel_e": -2.97, "images": {"charge_switched_uC_per_cm2": [0.0, 8.0, 20.9, 47.5, 84.5, 148.9, 164.1, 181.7, 201.1, 221.8, 237.5, 248.2, 256.0], "energy_meV_per_formula_unit": [0.0, 15.1, 63.3, 152.5, 212.6, 220.0, 217.7, 205.1, 173.2, 114.0, 53.7, 13.2, -2.4], "largest_force_left_eV_per_A": 0.06}}, "top": {"r²SCAN+rVV10": {"a_A": 3.34, "c_A": 4.278, "c_over_a": 1.281, "mean_u": 0.5176, "least_and_most_buckling_of_a_column_A": [-0.09, -0.05], "volume_per_cation_site_A3": 20.66, "by_element": {"Al": {"coordination": 4.4, "bond_A": 1.948, "bader_charge_e": 2.52}, "Y": {"coordination": 4.8, "bond_A": 2.195, "bader_charge_e": 1.95}, "N": {"coordination": 4.3, "bond_A": 1.958, "bader_charge_e": -2.47}}}, "gap_eV": {"r²SCAN+rVV10": 3.26, "HSE06": 4.0}}}}, "lowest_free_path_found": {"search": "PET-MAD relaxed 10 paths, towards 1 reversed state. The one that was kept, by its r²SCAN+rVV10 top, began as the route by the layered hexagonal structure, taken by single columns. It has 21 high summits in PET-MAD, of which r²SCAN+rVV10 refined 1.", "barrier_meV_per_formula_unit": {"r²SCAN+rVV10": 71.3, "r²SCAN": 67.6, "PBEsol": 69.9, "LDA": 73.0, "HSE06": 66.9}, "r²SCAN+rVV10": {"barrier_eV_per_cell": 3.42, "barrier_over_the_lowest_uniform_one": 0.32, "columns_at_the_top": {"under a fifth of the way": 14, "on their way": 1, "over four fifths of the way": 9}}, "top": {"r²SCAN+rVV10": {"a_A": 3.177, "c_A": 5.079, "c_over_a": 1.599, "mean_u": 0.4701, "least_and_most_buckling_of_a_column_A": [-0.66, 0.64], "volume_per_cation_site_A3": 22.2, "by_element": {"Al": {"coordination": 3.9, "bond_A": 1.894, "bader_charge_e": 2.5}, "Y": {"coordination": 4.2, "bond_A": 2.205, "bader_charge_e": 1.99}, "N": {"coordination": 3.8, "bond_A": 1.9, "bader_charge_e": -2.45}}}, "gap_eV": {"r²SCAN+rVV10": 3.8, "HSE06": 4.5}}}, "changes": {"from": "AlN with Y on 8.33% of the cation sites, stress-free", "the barrier to uniform reversal by the layered hexagonal structure, in meV per formula unit": {"r²SCAN+rVV10": 2.5, "r²SCAN": 2.6, "PBEsol": 2.5, "LDA": 2.4, "HSE06": 2.4, "methods_agree_on_the_sign": "yes"}, "the barrier on the lowest free path found, in meV per formula unit": {"r²SCAN+rVV10": -3.3, "r²SCAN": -3.4, "PBEsol": -3.5, "LDA": -3.5, "HSE06": -4.5, "methods_agree_on_the_sign": "yes"}, "the polarisation that reverses by the layered hexagonal structure, in μC/cm²": {"r²SCAN+rVV10": 1.1, "r²SCAN": 1.1, "PBEsol": 1.1, "LDA": 1.1, "methods_agree_on_the_sign": "yes"}}, "r²SCAN+rVV10_structure_at_the_top_by_the_layered_hexagonal_structure": {"cell_A": [[10.019, 0.0, 0.0], [0.0, 11.569, 0.0], [0.0, 0.0, 8.556]], "fractional_positions": {"Al": "0.9977 0.0024 0.9544; 0.1628 0.2501 0.9663; 0.9928 0.1709 0.2163; 0.1622 0.4109 0.2163; 0.9921 0.0036 0.4765; 0.1628 0.2542 0.4664; 0.9977 0.1704 0.7167; 0.1615 0.4140 0.7164; 0.9993 0.4972 0.9652; 0.1620 0.7443 0.9523; 0.9916 0.6580 0.2159; 0.9969 0.4976 0.4678; 0.1576 0.7430 0.4792; 0.9961 0.6608 0.7173; 0.1613 0.9150 0.7183; 0.3361 0.0026 0.9603; 0.5027 0.2586 0.9645; 0.3383 0.1773 0.2070; 0.5024 0.4149 0.2160; 0.5018 0.2589 0.4680; 0.3339 0.1771 0.7257; 0.5036 0.4185 0.7167; 0.3303 0.4927 0.9558; 0.5017 0.7449 0.9554; 0.5089 0.9168 0.2158; 0.3315 0.4908 0.4769; 0.5093 0.7459 0.4768; 0.3333 0.6621 0.7146; 0.5036 0.9125 0.7177; 0.8337 0.2576 0.9643; 0.6686 0.1733 0.2263; 0.8311 0.4179 0.2167; 0.6720 0.9997 0.4686; 0.8345 0.2540 0.4686; 0.6676 0.1730 0.7077; 0.8319 0.4181 0.7163; 0.6674 0.5007 0.9667; 0.8378 0.7455 0.9639; 0.6724 0.6674 0.2152; 0.8334 0.9129 0.2266; 0.6682 0.5008 0.4665; 0.8341 0.7457 0.4694; 0.6704 0.6637 0.7178; 0.8356 0.9124 0.7077", "Y": "0.1593 0.9187 0.2130; 0.3378 0.0074 0.4719; 0.3374 0.6589 0.2193; 0.6725 0.0041 0.9683", "N": "0.9773 0.0132 0.2311; 0.1624 0.2459 0.2207; 0.9995 0.1700 0.4793; 0.1599 0.4165 0.4773; 0.9944 0.0040 0.7209; 0.1630 0.2504 0.7300; 0.9950 0.1678 0.9716; 0.1639 0.4153 0.9738; 0.9974 0.4952 0.2249; 0.1461 0.7367 0.2296; 0.9949 0.6598 0.4811; 0.1480 0.9082 0.4914; 0.9979 0.4964 0.7262; 0.1627 0.7447 0.7229; 0.9989 0.6605 0.9702; 0.1643 0.9164 0.9545; 0.3551 0.0129 0.2084; 0.5041 0.2537 0.2259; 0.3332 0.1939 0.4799; 0.5050 0.4213 0.4789; 0.3360 0.0053 0.7364; 0.5034 0.2540 0.7252; 0.3354 0.1746 0.9701; 0.4994 0.4217 0.9722; 0.3315 0.4734 0.2310; 0.5213 0.7581 0.2286; 0.3339 0.6632 0.4901; 0.5185 0.9064 0.4836; 0.3310 0.4927 0.7202; 0.5034 0.7451 0.7225; 0.3322 0.6606 0.9566; 0.4874 0.9048 0.9682; 0.6700 0.0033 0.2389; 0.8331 0.2555 0.2296; 0.6664 0.1709 0.4734; 0.8312 0.4183 0.4757; 0.6716 0.0035 0.7096; 0.8329 0.2536 0.7217; 0.6682 0.1899 0.9786; 0.8336 0.4197 0.9755; 0.6655 0.5016 0.2226; 0.8348 0.7466 0.2280; 0.6713 0.6624 0.4790; 0.8346 0.9119 0.4755; 0.6682 0.4999 0.7285; 0.8338 0.7482 0.7237; 0.6696 0.6663 0.9721; 0.8540 0.9040 0.9779"}}, "run_times": ["one route's r²SCAN+rVV10 relaxations and elastic bands in our DFT code, with starts and steps from PET-MAD (96 atoms): 1,257 s on 8 vCPUs (AMD EPYC 9755).", "a search for paths with PET-MAD, and its r²SCAN+rVV10 saddles in our DFT code, 2 runs (96 atoms): 2,324 to 6,085 s each on 16 vCPUs (AMD EPYC 9755, Intel Xeon Platinum 8488C).", "r²SCAN+rVV10 single points in our DFT code, with a search for lower electronic states and Bader charges (96 atoms): 729 s on 8 vCPUs (AMD EPYC 9755).", "the phases, bands and saddle relaxed again in r²SCAN, in our DFT code, with steps from PET-MAD (96 atoms): 357 s on 8 vCPUs (AMD EPYC 9755).", "r²SCAN single points in our DFT code, with a search for lower electronic states (96 atoms): 253 s on 8 vCPUs (AMD EPYC 9755).", "the phases, bands and saddle relaxed again in PBEsol, in our DFT code, with steps from PET-MAD (96 atoms): 277 s on 8 vCPUs (AMD EPYC 9755).", "PBEsol single points in our DFT code, with a search for lower electronic states (96 atoms): 55 s on 8 vCPUs (AMD EPYC 9755).", "the phases, bands and saddle relaxed again in LDA, in our DFT code, with steps from PET-MAD (96 atoms): 296 s on 8 vCPUs (AMD EPYC 9755).", "LDA single points in our DFT code, with a search for lower electronic states (96 atoms): 51 s on 8 vCPUs (AMD EPYC 9755).", "HSE06 single points in our DFT code, with a search for lower electronic states (96 atoms): 29 s on one H100.", "r²SCAN+rVV10 single points in our DFT code, with a search for lower electronic states and Berry phases (96 atoms): 396 s on 8 vCPUs (AMD EPYC 9755).", "r²SCAN single points in our DFT code, with a search for lower electronic states and Berry phases (96 atoms): 487 s on 8 vCPUs (AMD EPYC 9755).", "PBEsol single points in our DFT code, with a search for lower electronic states and Berry phases (96 atoms): 83 s on 8 vCPUs (AMD EPYC 9755).", "LDA single points in our DFT code, with a search for lower electronic states and Berry phases (96 atoms): 85 s on 8 vCPUs (AMD EPYC 9755)."]}